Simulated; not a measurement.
{"formula": "V2AlC", "space_group": "P6_3/mmc", "property": "shifts of the vibrations at Γ with pressure", "method": {"name": "harmonic modes at Γ, from force constants by perturbation theory in r²SCAN, in cells with 2% less and more volume, with the shape and atoms relaxed", "program": "The DFT code, with our own scripts for the modes and their slopes", "known_error": "In our only test on a metal, Sb, the slope was nearly twice the measured one, while in 14 insulators without moments, half of 62 measured slopes, all under 10 cm⁻¹ per GPa, were met within 0.4."}, "notes": ["A Grüneisen parameter is −d ln ν/d ln V, and a slope is that times the frequency over the bulk modulus, both at zero pressure and 0 K.", "In our tests, two codes' Grüneisen parameters differed by up to 0.15 for lines above 170 cm⁻¹, and mostly by up to 0.4 for those from 90 to 150, and none under 90 was compared. For a line near 90 cm⁻¹ that pressure softens fast, they were −5.9 and −4.4.", "The k-points can move a metal's low modes far: in our tests a denser mesh raised one by half in one metal, and made a large imaginary one real in another."], "caution": "Some of these results are doubtful; see the notes after them.", "values": {"highest_mode_slope_cm-1_per_GPa": 3.7, "highest_mode_gruneisen_parameter": 0.98, "least_gruneisen_parameter_of_modes_from_50_cm-1": 0.98, "modes": [{"frequency_cm-1": 112, "symmetry": "E2u", "allowed_in": "neither Raman nor infrared", "gruneisen_parameter": 1.5, "slope_cm-1_per_GPa": 0.9, "kinetic_energy_and_motion": "V 90%"}, {"frequency_cm-1": 162, "symmetry": "E2g", "allowed_in": "Raman", "gruneisen_parameter": 1.3, "slope_cm-1_per_GPa": 1.1, "kinetic_energy_and_motion": "Al 86%"}, {"frequency_cm-1": 168, "symmetry": "B2u", "allowed_in": "neither Raman nor infrared", "gruneisen_parameter": 1.9, "slope_cm-1_per_GPa": 1.7, "kinetic_energy_and_motion": "V 90%"}, {"frequency_cm-1": 199, "symmetry": "E1u", "allowed_in": "infrared", "gruneisen_parameter": 1.69, "slope_cm-1_per_GPa": 1.8, "kinetic_energy_and_motion": "Al 81%, V 17%"}, {"frequency_cm-1": 256, "symmetry": "E1g", "allowed_in": "Raman", "gruneisen_parameter": 1.12, "slope_cm-1_per_GPa": 1.5, "kinetic_energy_and_motion": "V 100%"}, {"frequency_cm-1": 258, "symmetry": "E2g", "allowed_in": "Raman", "gruneisen_parameter": 1.32, "slope_cm-1_per_GPa": 1.8, "kinetic_energy_and_motion": "V 86%"}, {"frequency_cm-1": 267, "symmetry": "B1g", "allowed_in": "neither Raman nor infrared", "gruneisen_parameter": 1.3, "slope_cm-1_per_GPa": 1.9, "kinetic_energy_and_motion": "Al 65%, V 35%"}, {"frequency_cm-1": 359, "symmetry": "A2u", "allowed_in": "infrared", "gruneisen_parameter": 2.14, "slope_cm-1_per_GPa": 4.1, "kinetic_energy_and_motion": "Al 81%, V 18%"}, {"frequency_cm-1": 366, "symmetry": "A1g", "allowed_in": "Raman", "gruneisen_parameter": 1.22, "slope_cm-1_per_GPa": 2.4, "kinetic_energy_and_motion": "V 100%"}, {"frequency_cm-1": 400, "symmetry": "B1g", "allowed_in": "neither Raman nor infrared", "gruneisen_parameter": 2.04, "slope_cm-1_per_GPa": 4.4, "kinetic_energy_and_motion": "V 65%, Al 35%"}, {"frequency_cm-1": 662, "symmetry": "A2u", "allowed_in": "infrared", "gruneisen_parameter": 1.05, "slope_cm-1_per_GPa": 3.7, "kinetic_energy_and_motion": "C 90%; stretches V–C"}, {"frequency_cm-1": 662, "symmetry": "B2u", "allowed_in": "neither Raman nor infrared", "gruneisen_parameter": 1.07, "slope_cm-1_per_GPa": 3.8, "kinetic_energy_and_motion": "C 90%; stretches V–C"}, {"frequency_cm-1": 699, "symmetry": "E1u", "allowed_in": "infrared", "gruneisen_parameter": 0.98, "slope_cm-1_per_GPa": 3.7, "kinetic_energy_and_motion": "C 90%; stretches V–C"}, {"frequency_cm-1": 700, "symmetry": "E2u", "allowed_in": "neither Raman nor infrared", "gruneisen_parameter": 0.98, "slope_cm-1_per_GPa": 3.7, "kinetic_energy_and_motion": "C 90%; stretches V–C"}], "bulk_modulus_GPa": 187, "percent_change_of_axes_for_1_percent_of_volume": {"a": 0.34, "c": 0.31}}, "measured": ["Measured: bulk modulus 152 GPa (sound velocities).", "Measured: bulk modulus 201 GPa (powder, synchrotron X-ray diffraction in diamond-anvil cell)."], "structure": {"cell": {"a": 2.885, "c": 13.117}, "sites": [["V", "4f", "1/3", "2/3", 0.5856], ["Al", "2c", "1/3", "2/3", 0.25], ["C", "2a", 0, 0, 0]], "relaxed_in": "r²SCAN", "starting_structure": "a calculated one from the Materials Project"}, "ground_state": {"method": "r²SCAN", "program": "dft", "energy_above_hull_meV_per_atom": 0, "magnetic_order": "none"}, "notes_on_the_results": {"notes": ["If it's really a metal, free electrons largely hide the infrared lines.", "A separate calculation of its harmonic spectrum, by frozen waves, found no imaginary mode at its own wavevectors."]}, "run_times": {"this_property": ["r²SCAN relaxation in a fixed cell, 5 runs (8 atoms, 1,156 k-points): from 6 s (1 step) to 16 s (3 steps) on 16 vCPUs (AMD EPYC), summing to 50 s.", "r²SCAN DFPT Γ-point phonons with their ground state, 3 runs (8 atoms, 1,156 k-points): 1.9 to 2.7 min each on 16 vCPUs (AMD EPYC), summing to 7.2 min.", "Together these used 2.1 vCPU-hours."]}}